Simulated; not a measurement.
{"formula": "InAs", "space_group": "F-43m", "property": "a dopant's or impurity's charge states, levels and formation energy", "of": {"defect": "interstitial B"}, "series": ["Guests between the atoms in InAs (F-43m)", "B between the atoms in different crystals"], "results": {"r²SCAN+rVV10": {"method": {"name": "r²SCAN+rVV10 supercell at one k-point, searched from several starting structures in PBEsol, corrected for its size, and set against HSE06's band edges, with the energies of the states that are stable or nearly so from a larger supercell of 128 atoms at four k-points", "program": "VASP 6.6.1 for the supercells and the alignment of the band edges, and our DFT code for the host's permittivities, gap in HSE06 and competing phases, with our own scripts for the search, the relaxations and the size correction", "known_error": "As it's run here, against 10 measured levels of interstitials (all in Si or Ge), this method was 0.08 eV off on average, or 7% of the gap (18% at worst), where guessing mid-gap is 27% off. Any that it didn't find in the gap (2) count as at its edge. That passed our mark. For impurities of all sorts it missed our pass mark in Ge, since it lacked over a fifth of the levels and it often mistook the change from one guest to another: 29 levels were 24% of the gap off on average, and mostly too high. The tests of the method as it's run here weren't blind: the calculation, and our rules for which values count, were refined after results on those cases had been seen, though nothing was fitted to them. Formation energies were checked only for 8 interstitial 3d metals in Si, and were 0.43 eV (16%) from measured ones on average, and mostly too low.", "formation_energies": "They are VASP's, all lowered by 0.02 eV, which is our DFT code's difference from it on single points at a charge of +1, each with its own elements. That is because VASP's PAW files here are lighter."}, "values": {"host_band_gap_in_HSE06_eV": 0.43, "stable_charges": [3, 1, 0], "transition_levels": [{"charges": "+3/+1", "above_valence_band_eV": 0.05, "below_conduction_band_eV": 0.38}, {"charges": "+1/0", "rests_on": "a hydrogen-like model with r²SCAN's band mass", "above_valence_band_eV": 0.42, "below_conduction_band_eV": 0.0, "kind": "shallow donor"}], "formation_energy_with_fermi_level_at_valence_band_top_eV": {"+3": 3.13, "+2": 3.36, "+1": 3.23, "0": 3.65}, "formation_energy_with_fermi_level_in_mid_gap_eV": 3.44, "growth_for_these_energies": {"favours_the_defect": "most", "chemical_potentials_from_elements_at_0_K_eV": {"B": -0.12}, "in_equilibrium_with": ["elemental In", "solid B₆As from the Materials Project"]}}, "bader_charges": {"method": "Bader's partition of r²SCAN+rVV10's density in our DFT code, on VASP's structures and spins, in units of e. They are usually much smaller than formal charges.", "by_the_cell's_charge": {"+3": {"guest": 0.13, "nearest_neighbours": [{"element": "As", "count": 3, "mean_charge": -0.71, "in_the_perfect_crystal": -0.84}]}, "+1": {"nearest_neighbours": [{"element": "In", "count": 1, "mean_charge": 0.83, "in_the_perfect_crystal": 0.84}, {"element": "As", "count": 1, "mean_charge": -0.44, "in_the_perfect_crystal": -0.84}]}}}, "second_code": {"method": "Our DFT code repeated the stable states in r²SCAN+rVV10 as single points on VASP's structures and spins, with its own PAW files and its own energies of the elements. It then searched each for a lower electronic state, with the spin free and the atoms held. The structures, the band edges, any change in a larger supercell and any hydrogen-like estimate are taken from the first calculation, so those aren't checked.", "levels_above_valence_band": {"(+3/+1)": {"VASP_eV": 0.05, "dft_eV": 0.06, "difference_as_percent_of_the_gap": 2.8}}, "formation_energy_from_the_elements_in_mid_gap": {"VASP_eV": 3.34, "dft_eV": 3.32, "difference_as_percent": -0.7}, "search_by_charge": {"+3": "It found no state more than 0.05 eV lower.", "+1": "It found no state more than 0.05 eV lower."}}}, "HSE06": {"method": {"name": "HSE06 supercell at one k-point, with the atoms relaxed from where r²SCAN+rVV10 left them after a search in PBEsol, and corrected for its size, with r²SCAN+rVV10's changes of energy in a larger supercell of 128 atoms at four k-points", "program": "Our DFT code, after the semilocal runs in VASP 6.6.1, with our own scripts for the search, the relaxations and the size correction", "known_error": "As it's run here, against 9 measured levels of interstitials (all in Si or Ge), this method was 0.13 eV off on average, or 12% of the gap (28% at worst), where guessing mid-gap is 26% off. Any that it didn't find in the gap (2) count as at its edge. That missed our pass mark, since it lacked over a fifth of the levels. It gave no value for 1 more. For impurities of all sorts it missed our pass mark in Ge, since it lacked over a fifth of the levels and it often mistook the change from one guest to another: 30 levels were 24% of the gap off on average, and mostly too high. The tests of the method as it's run here weren't blind: the calculation, and our rules for which values count, were refined after results on those cases had been seen, though nothing was fitted to them."}, "values": {"host_band_gap_eV": 0.43, "stable_charges": [3, 1, 0], "transition_levels": [{"charges": "+3/+1", "above_valence_band_eV": 0.1, "below_conduction_band_eV": 0.33}, {"charges": "+1/0", "rests_on": "a hydrogen-like model with r²SCAN's band mass", "above_valence_band_eV": 0.43, "below_conduction_band_eV": 0.0, "kind": "shallow donor"}]}, "second_code": {"method": "For a random sample, VASP repeated this study in HSE06 with its own PAW files, from the same structures of r²SCAN's, which it relaxed. It shares the host's gap, the step from the supercell's k-point to the valence-band top, the permittivity and r²SCAN's changes in a larger supercell. It tried only the spins that r²SCAN had, and made no search for a lower state.", "levels_above_valence_band": {"(+3/+1)": {"dft_eV": 0.1, "VASP_eV": 0.1, "difference_as_percent_of_the_gap": 1.9}}, "formation_energy_from_the_elements_in_mid_gap": {"dft_eV": 3.41, "VASP_eV": 3.4, "difference_as_percent": -0.1}}}, "DD-RSH-CAM": {"method": {"name": "DD-RSH-CAM supercell at one k-point, with the atoms relaxed from where r²SCAN+rVV10 left them after a search in PBEsol, and corrected for its size, with r²SCAN+rVV10's changes of energy in a larger supercell of 128 atoms at four k-points", "program": "Our DFT code, after the semilocal runs in VASP 6.6.1, with our own scripts for the search, the relaxations and the size correction", "known_error": "As it's run here, against 9 measured levels of interstitials (all in Si or Ge), this method was 0.23 eV off on average, or 20% of the gap (54% at worst), and mostly too high, where guessing mid-gap is 26% off. Any that it didn't find in the gap (2) count as at its edge. That missed our pass mark, since it lacked over a fifth of the levels. It gave no value for 1 more. For impurities of all sorts it missed our pass mark in Ge, since it lacked over a fifth of the levels and it often mistook the change from one guest to another: 30 levels were 23% of the gap off on average, and mostly too high. The tests of the method as it's run here weren't blind: the calculation, and our rules for which values count, were refined after results on those cases had been seen, though nothing was fitted to them."}, "values": {"host_band_gap_eV": 0.53, "stable_charges": [3, 1, 0], "transition_levels": [{"charges": "+3/+1", "above_valence_band_eV": 0.13, "below_conduction_band_eV": 0.4}, {"charges": "+1/0", "rests_on": "a hydrogen-like model with r²SCAN's band mass", "above_valence_band_eV": 0.53, "below_conduction_band_eV": 0.0, "kind": "shallow donor"}]}, "second_code": {"method": "For a random sample, VASP repeated this study in DD-RSH-CAM with its own PAW files, from the same structures of r²SCAN's, with the atoms held. It shares the host's gap before the atoms relax, the step from the supercell's k-point to the valence-band top, the permittivity and r²SCAN's changes in a larger supercell. It tried only the spins that r²SCAN had, and made no search for a lower state.", "no_value": "Its levels aren't settled, since not every run finished soundly."}}}, "formation_energy_from_the_elements_in_mid_gap": {"about": "The guest comes from its element at 0 K, and any atom that it replaces returns to its own, so no compound limits their chemical potentials. The Fermi level is in the middle of HSE06's gap, and each method has its own lowest charge there. The elements have r²SCAN's structures and magnetic orders in each method, but for weak moments and moves worth under 0.05 eV, and any change that r²SCAN found in a larger supercell is added in each. Unless it's noted otherwise, the r²SCAN and rev-vdW-DF2 values are VASP's, shifted by our DFT code's difference from it on single points in r²SCAN. The HSE06 value comes from the same code and supercells as its levels, with no dispersion forces. The rev-vdW-DF2 value comes from single points in VASP on r²SCAN's structures and spins, at each charge within 0.5 eV of the lowest in r²SCAN. HSE06's and rev-vdW-DF2's formation energies haven't been checked against measurements.", "r²SCAN+rVV10": {"program": "VASP, shifted towards our DFT code", "charge": 1, "energy_eV": 3.32}, "HSE06": {"program": "our DFT code", "charge": 1, "energy_eV": 3.41, "by_charge_with_fermi_level_at_valence_band_top_eV": {"+3": 3.0, "+1": 3.19}}, "rev-vdW-DF2": {"program": "VASP, shifted towards our DFT code", "charge": 1, "energy_eV": 3.2}, "agreement": {"on_the_sign": "they agree", "spread_eV": 0.21, "spread_as_percent_of_the_mean_size": 6}}, "explaining_quantities": {"about": "These are for the first supercell, and the charges that came out stable, except those whose energy is only an estimate. Each functional relaxes from the last one's structure, and stops once it's predicted to gain under 8 meV more (16 in r²SCAN, after its first step), so distances may be a few hundredths of an Å off its own minimum, or still the last one's. One k-point can split bonds that should be equal, by as much as 6% for a soft centre in a narrow gap, and so a splitting of that size doesn't show a real distortion. A guest's move off its site may be false too. Orbitals are Kohn–Sham ones at the supercell's one k-point, which misses the band edges, and count from that functional's own valence-band top with no correction for the cell's charge, so they aren't transition levels. The nearest atoms needn't all be bonded.", "host_band_edges_on_r²SCAN+rVV10's_structure_with_the_mean_potentials_aligned": {"r²SCAN+rVV10": {"valence_band_top_eV": 0.0, "conduction_band_bottom_eV": 0.13}, "HSE06": {"valence_band_top_eV": -0.16, "conduction_band_bottom_eV": 0.26}}, "host_static_permittivity_in_HSE06_principal_values": [14.7, 14.7, 14.7], "r²SCAN+rVV10": {"moments_and_shares": "within VASP's atomic spheres", "by_charge": {"+3": {"nearest_atoms_Å": {"As": [2.04, 2.09, 2.1], "In": [2.92]}, "largest_move_of_a_host_atom_Å": 0.44, "the_cell's_moment_μB": 0, "highest_filled_orbital": {"eV": -0.24, "percent_on_the_guest": 1}, "lowest_empty_orbital": {"eV": 0.78, "percent_on_the_guest": 11}}, "+1": {"nearest_atoms_Å": {"As": [1.84], "In": [2.24, 2.92, 2.96]}, "largest_move_of_a_host_atom_Å": 1.4, "the_cell's_moment_μB": 0, "highest_filled_orbital": {"eV": -0.16, "percent_on_the_guest": 1}, "lowest_empty_orbital": {"eV": 1.34, "percent_on_the_guest": 12}}}}, "HSE06": {"moments_and_shares": "Hirshfeld's and Voronoi's, in our DFT code", "by_charge": {"+3": {"nearest_atoms_Å": {"As": [2.04, 2.09, 2.1], "In": [2.92]}, "largest_move_of_a_host_atom_Å": 0.44, "the_cell's_moment_μB": 0, "highest_filled_orbital": {"eV": -0.29, "percent_on_the_guest": 2}, "lowest_empty_orbital": {"eV": 1.17, "percent_on_the_guest": 10}}, "+1": {"nearest_atoms_Å": {"As": [1.84], "In": [2.24, 2.92, 2.97]}, "largest_move_of_a_host_atom_Å": 1.4, "the_cell's_moment_μB": 0, "highest_filled_orbital": {"eV": -0.23, "percent_on_the_guest": 1}, "lowest_empty_orbital": {"eV": 1.75, "percent_on_the_guest": 15}}}}, "DD-RSH-CAM": {"moments_and_shares": "Hirshfeld's and Voronoi's, in our DFT code", "by_charge": {"+3": {"no_atom_moved_in_this_functional": true, "nearest_atoms_Å": {"As": [2.04, 2.09, 2.1], "In": [2.92]}, "largest_move_of_a_host_atom_Å": 0.44, "the_cell's_moment_μB": 0, "highest_filled_orbital": {"percent_on_the_guest": 2}, "lowest_empty_orbital": {"eV": 1.17, "percent_on_the_guest": 10}}, "+1": {"nearest_atoms_Å": {"As": [1.84], "In": [2.24, 2.92, 2.97]}, "largest_move_of_a_host_atom_Å": 1.41, "the_cell's_moment_μB": 0, "highest_filled_orbital": {"eV": -0.21, "percent_on_the_guest": 1}, "lowest_empty_orbital": {"eV": 1.77, "percent_on_the_guest": 18}}}}}, "structure": {"host": {"relaxed_in": "r²SCAN+rVV10", "relaxed_by": "our DFT code", "cell": {"a": 6.082}, "sites": [["In", "4a", 0, 0, 0], ["As", "4c", 0.25, 0.25, 0.25]], "starting_structure": "a measured one from the Crystallography Open Database"}, "defect_in_r²SCAN+rVV10": {"supercell_vectors_Å": [[9.123, 0.0, -9.123], [0.0, 9.123, -9.123], [9.123, 9.123, 0.0]], "the_16_nearest_atoms_from_the_guest_by_charge_Å": {"+3": [["As", 0.87, 1.63, -0.88], ["As", 0.78, -0.97, 1.68], ["As", -1.7, -0.96, -0.79], ["In", 2.86, 0.38, 0.47], ["In", -0.49, 0.39, -2.86], ["In", -0.55, -3.0, 0.54], ["In", -0.57, 3.44, 0.58], ["In", -0.58, 0.48, 3.53], ["In", -3.53, 0.48, 0.57], ["As", -2.14, 2.04, 2.13], ["In", 2.5, -2.65, -2.52], ["As", 1.07, -1.2, -4.16], ["As", 4.15, -1.21, -1.1], ["As", 1.03, -4.26, -1.06], ["As", 4.08, 1.97, 2.07], ["As", -2.09, 1.97, -4.1]], "+1": [["As", -1.13, -0.85, 1.18], ["In", 1.26, 1.37, -1.24], ["In", -1.92, -1.75, -1.32], ["In", 1.37, -1.75, 1.96], ["In", -2.07, 1.64, 2.1], ["As", 2.78, -0.13, -2.71], ["As", -0.29, 2.89, -2.68], ["As", 2.71, 2.89, 0.34], ["As", -0.24, -3.15, -2.72], ["As", 2.77, -3.15, 0.28], ["As", -3.35, -0.09, -2.72], ["As", 2.76, -0.08, 3.4], ["As", -3.37, 2.97, 0.29], ["As", -0.26, 2.96, 3.41], ["As", -3.4, -3.25, 0.31], ["In", 1.26, -1.61, -4.26]]}}}, "notes": {"on all the methods": ["Charges from +3 to −3 were calculated, in a supercell of 54 atoms whose images lie 12.9 Å apart. There, at one mean-value k-point, away from Γ, VASP relaxed 105 defect structures with PBEsol, and then, with r²SCAN+rVV10, the best at each charge that the defect held. A relaxation stops, often at its first step in the second functional, once it is predicted to gain under 4 meV more in the first or 8 meV in the second (16 after its first step), and that gain is counted. One that runs out of steps may have up to 50 meV left. The size correction (after Kumagai and Oba) uses a static permittivity of 14.7, from our DFT code's perturbation theory with HSE06. Of the structures in PBEsol, 36 began from random places, at charges of +3, +2 and +1, and ten of these came to no usable end. Where PBEsol left other forms near the best there, the lowest few were relaxed in r²SCAN+rVV10 too. Last, eight in PBEsol began from the best structure of a nearby charge. That stage, with its finds carried to nearby charges, lowered the first supercell's own state by 0.05 eV at +2, 0.17 eV at +1 and 0.17 eV at 0. Since the first supercell's size can decide between close structures, one more of them, at a charge of +3, was relaxed in r²SCAN+rVV10 in a larger one too. No clearly lower state came of that.", "At a charge of +3, it has 3 As at 2.04 to 2.10 Å. At a charge of +1, it has 1 As at 1.84 Å and 1 In at 2.24 Å, and one As atom has moved 1.4 Å away from it.", "That near the valence-band top, and at so high a charge, (+3/+1) may not lie in the gap at all, given the error of the correction for the cell's size.", "Only its likeliest places and some random ones were calculated, so a lower one may have been missed.", "A guest that takes a host atom's site, and leaves that atom between the others, can count as this defect too, but the search often misses such forms. The values aren't compared with those of the two as separate defects, which may cost less.", "With so narrow a gap in r²SCAN the bands are far from parabolic, so the band mass is rough, and so is a shallow level's depth.", "Only the nearest neighbours are listed, so longer bonds may be left out.", "Every value leaves out spin–orbit coupling, which in r²SCAN+rVV10 narrows the host's gap by 0.11 eV (80%).", "The host was relaxed with its symmetry kept. On a coarser k-mesh that both codes took, VASP's gap with the supercell's PAW files differs from our DFT code's in HSE06 by −0.006 eV (−1.5%), and in DD-RSH-CAM by −0.042 eV (−7.8%). The conduction-band bottom is set by our DFT code's gap, so depths below it from VASP's cells would change by as much against VASP's own.", "DD-RSH-CAM's share of exact exchange comes from the electronic permittivity in HSE06, since r²SCAN nearly closes the gap, and wasn't made self-consistent. Fitted to the screening in the random-phase approximation on r²SCAN's bands, its inverse range is 1.17 Å⁻¹.", "Spin–orbit coupling closes the host's gap in r²SCAN, or nearly does, and may invert its bands, so that gap's change may understate how far the edges move.", "The search can still miss a lower structure. In 91 settled defects of a random sample, twelve further random starting structures at each charge that they held lowered the least energy at some Fermi level by over 0.1 eV in 11, in r²SCAN's first supercell. The median of those falls was 0.4 eV (17% of the gap), and the largest 1.9 eV. Counting unstable charges too, 27 of 424 states fell by over 0.1 eV. This record's values include no such further random structures.", "At a charge of +2, +1 and 0, the stage with random starts replaced the search's earlier state, for a gain of under 0.5 eV. That earlier state didn't go on to any larger supercell or hybrid, where it could be the lower. ", "To scale any error here, 0.1 eV is 23% of this crystal's gap in HSE06. The tests and other runs of ours that the methods' notes cite mostly used earlier builds of the programs."], "on r²SCAN+rVV10": ["Aligned by the mean electrostatic potential, HSE06's valence-band top lies 0.16 eV below r²SCAN+rVV10's, and its conduction-band bottom 0.14 eV above r²SCAN+rVV10's, whose gap is 0.13 eV with the supercell's settings. Unless it is said below, a deep level stays put while those edges move, so its depth changes by that edge's shift.", "With r²SCAN+rVV10, VASP also relaxed the states that are stable or nearly so in a larger supercell, of 128 atoms whose images lie 17.2 Å apart, and corrected them likewise. That changed their energies by +0.06 eV at +3, +0.16 eV at +2 and +0.03 eV at +1. In that cell they and the perfect crystal were last relaxed with four k-points in place of one, which by itself changed their energies by up to 0.08 eV. The results include those changes, while the structures and the relaxation that follows a capture are the first cell's. Any other charge takes the change of the nearest one that was repeated. Counting from the valence-band top, the first cell alone gave (+3/+1) at 0.07 eV; (+1/0) shallow, under 0.01 eV from the conduction-band bottom by a hydrogen-like model.", "The level (+3/+1) takes more than one electron at once (negative U), and there the charge +2 lies 0.18 eV higher. The level (+1/0) is shallow: no deeper state of its electron was found by a search that began in PBEsol, and a hydrogen-like model with a calculated band mass of 0.046 free-electron masses binds it by under 0.01 eV.", "From its element at 0 K, whatever else that would form, it costs 0.12 eV less.", "At a charge of +2 the defect can capture a hole from the valence-band top, which frees 0.23 eV. Its luminescence isn't settled, since in one parabola the forces would account for under half of the relaxation within the cell (as where a bond forms or breaks, or more rarely where one k-point sets the two states' unlike orientations apart in energy). The atoms then move, by 10.2 amu^½ Å in mass-weighted distance. Any error in HSE06's gap passes into these energies. The two charges' structures weren't found in matching places and orientations, and copies that are alike in the crystal can differ in energy in this supercell at its one k-point. So the final state was relaxed again from its copy nearest the initial structure, and ended 0.21 eV higher. This capture is at the level (+3/+2), 0.23 eV above the valence-band top and 0.20 eV below the conduction-band bottom. That isn't among the levels above, since the state at a charge of +2 misses being stable by 0.18 eV where it comes nearest. In that state, with one unpaired electron and 37% of the atoms' spin on one B, it has 2 As at 1.96 Å.", "With the Fermi level at the valence-band top, the formation energy is 5.33 eV at a charge of −1, 7.29 eV at −2 and 8.39 eV at −3. By these runs those charges are never stable, and in a larger cell the defect may not keep them.", "The level (+3/+1) lies inside r²SCAN's own valence band, and would leave the gap if it moved with that edge to HSE06's.", "The chemical potentials rest on energies at 0 K in r²SCAN+rVV10, by our DFT code, of the elements, the host and any competing phases, each relaxed within its symmetry and searched for lower magnetic states in small cells. Those phases were picked from lists of known and predicted crystals by earlier calculations and learned potentials' estimates, so one may have been missed. Unmeasured cells that seem to be only the host with a little of the guest weren't counted."], "on HSE06": ["Our DFT code then relaxed the perfect cell and seven of the defect's structures in HSE06, on the same lattice but without dispersion forces. The perfect cell's atoms hardly moved. The valence-band top is the perfect cell's highest level, moved by HSE06's step from its k-point to the true top, and the gap of 0.4 eV is HSE06's by our DFT code.", "At each structure's end our DFT code searched for a lower electronic state, with the net spin free. The atoms were held in that search, so it can miss a state that is lower only once they have moved. For the states that count it found none more than 0.03 eV lower.", "With r²SCAN+rVV10, VASP also relaxed the states that are stable or nearly so in a larger supercell, of 128 atoms whose images lie 17.2 Å apart, and corrected them likewise. That changed their energies by +0.06 eV at +3, +0.16 eV at +2 and +0.03 eV at +1. In that cell they and the perfect crystal were last relaxed with four k-points in place of one, which by itself changed their energies by up to 0.08 eV. HSE06 wasn't run in that cell, and its energies at those charges are given the same changes. Any other charge takes the change of the nearest one that was repeated.", "As the Fermi level rises through the gap, the defect's charge goes from +3 to +1, then 0. (+3/+1) lies 0.10 eV above the valence-band top and 0.33 eV below the conduction-band bottom. It takes more than one electron at once (negative U), and there the charge +2 lies 0.26 eV higher. (+1/0) is shallow: no deeper state of its electron was found, and a hydrogen-like model with a calculated band mass of 0.046 free-electron masses binds it by under 0.01 eV. No negative state was found to be stable in the gap.", "Counting from the valence-band top, the study from r²SCAN+rVV10's energies, in the same gap, has (+3/+1) at 0.05 eV; (+1/0) shallow, under 0.01 eV from the conduction-band bottom by a hydrogen-like model.", "The defect's own relaxation in HSE06 gained 0.02 eV at +3, 0.02 eV at +2, 0.01 eV at +1, 0.15 eV at 0, 0.02 eV at −1, 0.01 eV at −2 and 0.02 eV at −3.", "A shallow level's depth isn't the hybrid's own, since the model takes the mass and permittivity that the study in r²SCAN used."], "on DD-RSH-CAM": ["Our DFT code then relaxed the perfect cell and seven of the defect's structures in DD-RSH-CAM, on the same lattice but without dispersion forces. The perfect cell's atoms hardly moved. The valence-band top is the perfect cell's highest level, moved by DD-RSH-CAM's step from its k-point to the true top, and the gap of 0.5 eV is DD-RSH-CAM's by our DFT code. DD-RSH-CAM's share of exact exchange falls from 100% at short range to 8% at long range, which is the inverse of the crystal's electronic permittivity, and is half way between at 0.4 Å.", "At each structure's end our DFT code searched for a lower electronic state, with the net spin free. The atoms were held in that search, so it can miss a state that is lower only once they have moved. For the states that count it found none more than 0.03 eV lower.", "With r²SCAN+rVV10, VASP also relaxed the states that are stable or nearly so in a larger supercell, of 128 atoms whose images lie 17.2 Å apart, and corrected them likewise. That changed their energies by +0.06 eV at +3, +0.16 eV at +2 and +0.03 eV at +1. In that cell they and the perfect crystal were last relaxed with four k-points in place of one, which by itself changed their energies by up to 0.08 eV. DD-RSH-CAM wasn't run in that cell, and its energies at those charges are given the same changes. Any other charge takes the change of the nearest one that was repeated.", "As the Fermi level rises through the gap, the defect's charge goes from +3 to +1, then 0. (+3/+1) lies 0.13 eV above the valence-band top and 0.40 eV below the conduction-band bottom. It takes more than one electron at once (negative U), and there the charge +2 lies 0.21 eV higher. (+1/0) is shallow: no deeper state of its electron was found, and a hydrogen-like model with a calculated band mass of 0.046 free-electron masses binds it by under 0.01 eV. No negative state was found to be stable in the gap.", "Counting from the valence-band top, the study from r²SCAN+rVV10's energies, in HSE06's gap of 0.4 eV, has (+3/+1) at 0.05 eV; (+1/0) shallow, under 0.01 eV from the conduction-band bottom by a hydrogen-like model. That puts (+3/+1) 0.38 eV below HSE06's conduction-band bottom.", "The defect's own relaxation in DD-RSH-CAM gained 0.00 eV at +3, 0.01 eV at +2, 0.01 eV at +1, 0.01 eV at 0, 0.01 eV at −1, 0.01 eV at −2 and 0.01 eV at −3.", "The following capture's numbers are only for information, and aren't settled, since one of its two states isn't counted as stable. At a charge of +2 the defect can capture a hole from the valence-band top, which frees 0.34 eV. The atoms then move, by 9.5 amu^½ Å in mass-weighted distance, and give 0.27 eV to phonons, so the emission peaks at 0.07 eV. Of that relaxation, 0.25 eV is the correction for the cell's size, mostly for the ions' polarisation beyond it. The motion and its forces are only those within the cell. They relax too little within the cell for the phonons' energy to be told from noise, but by a classical estimate the band is 0.28 eV wide at half its height at 300 K. As it came, that energy is 78 meV, for a Huang–Rhys factor of 3.5, which is only for information. The two states' parabolas cross 0.00 eV up, which is the classical barrier to capture without light. Any error in DD-RSH-CAM's gap passes into these energies. The two charges' structures weren't found in matching places and orientations, and copies that are alike in the crystal can differ in energy in this supercell at its one k-point. So the final state was relaxed again from its copy nearest the initial structure, and ended 0.24 eV higher. The forces lead towards that copy, so the relaxation and distance above are to it. This capture is at the level (+3/+2), 0.34 eV above the valence-band top and 0.19 eV below the conduction-band bottom. That isn't among the levels above, since the state at a charge of +2 misses being stable by 0.21 eV where it comes nearest. In that state, with one unpaired electron and 48% of the atoms' spin on one B and two In, it has 2 As at 1.96 Å.", "A shallow level's depth isn't the hybrid's own, since the model takes the mass and permittivity that the study in r²SCAN used."]}, "run_times": ["HSE06 single point, with a search for lower states, in our DFT code (54 atoms): 11 s on one H200.", "HSE06 relaxation, with a search for lower states, in our DFT code, 8 runs (54 to 55 atoms): 10 to 26 s each on one H200.", "HSE06 band edges of the host in our DFT code (2 atoms): 5 s on 16 vCPUs (AMD EPYC).", "DD-RSH-CAM single point, with a search for lower states, in our DFT code, 2 runs (54 to 55 atoms): 19 to 23 s each on one H200.", "DD-RSH-CAM relaxation, with a search for lower states, in our DFT code, 8 runs (54 to 55 atoms): 12 to 28 s each on one H200.", "DD-RSH-CAM band edges of the host in our DFT code (2 atoms): 8 s on 16 vCPUs (AMD EPYC).", "DD-RSH-CAM relaxation, with a search for lower states, in our DFT code (55 atoms): 466 s on 8 vCPUs (Intel Xeon).", "HSE06 single point of a reference in our DFT code (12 atoms): 18 s on 8 vCPUs (AMD EPYC).", "r²SCAN+rVV10 single point, with a search for lower states, in our DFT code, 3 runs (54 to 55 atoms): 46 to 92 s each on 8 vCPUs (AMD EPYC, Intel Xeon).", "r²SCAN+rVV10 single point of a reference in our DFT code (12 atoms): 4 s on 8 vCPUs (AMD EPYC)."]}